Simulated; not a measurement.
{"formula": "TaCrP", "space_group": "Pnma", "property": "magnetic moments under pressure", "method": {"name": "r²SCAN, from cells of slightly less and more volume with the shape and atoms relaxed, at 0 K", "program": "dft", "known_error": "In our tests of r²SCAN on three strongly magnetic metals, the net moment's fall with pressure was within 12% of the measured one in two of them, but three times too small in YFe₂, and in 29 crystals whose d ln m/d ln V was 1 or more, another meta-GGA found no magnetic order in half, and typically differed by a factor of two in the rest."}, "notes": ["r²SCAN can give V, Cr or Mn moments that are too large, or that the real metal lacks, and may then make it far too soft. In one test, on ten metals in which a third or more of the atoms were of those elements and had at least 1 μB, three bulk moduli were 24 to 43% below the measured ones, and the rest within 18%.", "The values leave out spin–orbit coupling.", "The remaining notes are on the crystal's structure and ground state.", "r²SCAN can give a metal moments that are too large, or that the real one lacks, and can choose the wrong order."], "structure": {"cell": {"a": 6.244, "b": 3.512, "c": 7.36}, "sites": [["Ta", "4c", 0.03, 0.25, 0.1719], ["Cr", "4c", 0.1435, 0.25, 0.5614], ["P", "4c", 0.2695, 0.25, 0.8688]], "relaxed_in": "r²SCAN", "starting_structure": "a calculated one from the Materials Project"}, "values": {"log_moment_slope_with_log_volume": 1.75, "hydrostatic_bulk_modulus_GPa": 232}, "ground_state": {"method": "r²SCAN", "program": "dft", "energy_above_hull_meV_per_atom": 0, "magnetic_order": "ferromagnetic"}, "notes_on_the_results": {"notes": ["With 2% less and more volume (steps of 0.02 in ln V), and the shape and atoms relaxed, in the same magnetic order, the pressure changes by +4.87 and −4.43 GPa, which is a bulk modulus of 232 GPa. Each 1% of volume changes a by 0.33%, b by 0.30% and c by 0.37%.", "The integral of the spin density's size, which is 0.71 μB per atom, changes by −3.42% when squeezed and by +3.56% when stretched, so d ln m/d ln V is 1.75. The net moment changes by −0.036 and +0.034 μB per formula unit."]}, "run_times": {"this_property": ["r²SCAN relaxation in a fixed cell, 6 runs (12 atoms, 540 k-points, spin-polarised): from 11 s (1 step) to 35 s (4 steps) on 16 vCPUs (AMD EPYC), summing to 2.4 min."]}}